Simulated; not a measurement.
{"formula": "CsPu3O9", "space_group": "P-1", "property": "Bader charges", "method": {"name": "r²SCAN+U (U = 1 eV on Pu), with Bader's analysis of the density", "program": "our DFT code", "known_error": "In our tests on over 100 crystals, our DFT code's and VASP's mean charges of an element differed by 0.01 e in the median, and by about 0.3 e at most, in perchlorates, where our DFT code's match a calculation with all the electrons."}, "notes": ["Sites are numbered by element in the order of the structure's list, and are given only where an element's atoms differ by 0.05 e or more.", "A Bader charge is not an oxidation state: in a salt it's usually smaller, and in an alloy it also counts how the atoms share the space.", "Our own script averages the atoms' charges, and gives any maximum of the density on a bond between two like atoms of a non-metal or metalloid to those atoms.", "The values leave out spin–orbit coupling.", "The remaining notes are on the crystal's structure and ground state.", "With spin–orbit coupling a gap in r²SCAN+U is usually too narrow, so it needn't be nearer the real one than the gap without.", "r²SCAN+U can choose the wrong magnetic order, or give one to a crystal that really has none.", "With a U, an order of the f orbitals can distort a crystal far more than it really does."], "caution": "The crystal's structure or ground state is in some doubt; see the notes after the results.", "structure": {"cell": {"a": 7.939, "b": 7.98, "c": 8.137, "alpha": 89.66, "beta": 87.97, "gamma": 60.35}, "sites": [["Cs", "2i", 0.4937, 0.4936, 0.2484], ["Pu", "1a", 0, 0, 0], ["Pu", "1b", 0, 0, 0.5], ["Pu", "1c", 0, 0.5, 0], ["Pu", "1d", 0.5, 0, 0], ["Pu", "1f", 0.5, 0, 0.5], ["Pu", "1g", 0, 0.5, 0.5], ["O", "2i", 0.0559, 0.016, 0.7564], ["O", "2i", 0.073, 0.4892, 0.2788], ["O", "2i", 0.0894, 0.6759, 0.9622], ["O", "2i", 0.0894, 0.6958, 0.5328], ["O", "2i", 0.2603, 0.9191, 0.4454], ["O", "2i", 0.2613, 0.9079, 0.0462], ["O", "2i", 0.308, 0.2713, 0.9534], ["O", "2i", 0.3249, 0.2584, 0.5452], ["O", "2i", 0.4847, 0.0764, 0.2263]], "relaxed_in": "r²SCAN+U (U = 1 eV on Pu)", "starting_structure": "a calculated one from the Alexandria database"}, "values": {"mean_charges_e": {"Cs": 0.92, "Pu": 2.69, "O": -1.0}, "charges_of_unlike_sites_e": {"Pu1": 2.72, "Pu2": 2.74, "Pu3": 2.62, "Pu4": 2.71, "Pu5": 2.62, "Pu6": 2.72, "O1": -1.01, "O2": -0.96, "O3": -1.0, "O4": -1.04, "O5": -0.97, "O6": -0.97, "O7": -1.05, "O8": -0.98, "O9": -1.01}, "mean_basin_volumes_Å3": {"Cs": 36.4, "Pu": 14.9, "O": 15.9}}, "ground_state": {"method": "r²SCAN+U", "program": "our DFT code", "energy_above_hull_meV_per_atom": 91, "magnetic_order": "ferromagnetic"}, "notes_on_the_results": {"notes": ["The remaining notes are on the crystal's structure and ground state.", "The crystal's relaxation began in space group P6/mmm with 13 atoms in the primitive cell, and didn't keep that symmetry.", "The ground state's moments on plutonium are the spins alone, without the orbital moments that spin–orbit coupling brings. The real moments on plutonium, and their order, may be quite different, or they may vanish."]}, "run_times": {"this_property": ["Our DFT code, r²SCAN+U single point with Bader charges (26 atoms, 120 k-points, spin-polarised): 8.4 min on 16 vCPUs (Intel Xeon)."]}}